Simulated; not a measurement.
{"formula": "Ca2Zr3O8", "space_group": "C2/m", "property": "point defect", "of": {"defect": "Li on Ca's site"}, "method": {"name": "HSE06 supercell at one k-point, with the atoms held where r²SCAN left them after a search in PBEsol, and corrected for its size", "program": "VASP 6.6.1, with our DFT code for the band gap and the permittivities, and pydefect 0.10.1 for the correction", "known_error": "Only two deep acceptors' levels were checked, which were 0.06 and 0.13 eV deeper than measured; it binds localised holes less deeply than our study in r²SCAN, by up to 2 eV in the widest gaps."}, "notes": ["Charges from +1 to −1 were calculated, in a supercell of 65 atoms whose images lie 9.7 Å apart. There, at one mean-value k-point, away from Γ, VASP relaxed nine defect structures with PBEsol, and then, with r²SCAN, the best at each charge that the defect held. A relaxation stops, often at its first step in the second functional, once it is predicted to gain under 4 meV more in the first or 8 meV in the second, and that gain is counted. One that runs out of steps may have up to 50 meV left. The size correction (after Kumagai and Oba) uses a static permittivity of 10.7 to 19.2 by axis.", "This Li has no valence electron left to give once the defect's charge is −1, so at +1 the further holes are on the host's atoms. Only the nearest neighbours are listed, so longer bonds may be left out.", "The remaining notes are on the crystal's structure and ground state.", "The gap in r²SCAN is typically 20 to 30% too narrow, by our tests."], "caution": "Some of these results are doubtful; see the notes after them.", "structure": {"cell": {"a": 11.301, "b": 6.514, "c": 5.422, "beta": 111.2}, "sites": [["Ca", "4i", 0.2799, 0, 0.849], ["Zr", "2a", 0, 0, 0], ["Zr", "4h", 0, 0.2639, 0.5], ["O", "4i", 0.1017, 0, 0.4138], ["O", "4i", 0.3968, 0, 0.5687], ["O", "8j", 0.1109, 0.2185, 0.8974]], "relaxed_in": "r²SCAN", "starting_structure": "a calculated one from the Open Quantum Materials Database"}, "values": {"host_band_gap_eV": 5.39, "stable_charges": [1, 0, -1], "further_charges_may_be_stable": true, "transition_levels": [{"charges": "+1/0", "above_valence_band_eV": 0.3, "below_conduction_band_eV": 5.09}, {"charges": "0/-1", "above_valence_band_eV": 0.88, "below_conduction_band_eV": 4.51}]}, "ground_state": {"method": "r²SCAN", "program": "our DFT code", "energy_above_hull_meV_per_atom": 59, "magnetic_order": "none"}, "notes_on_the_results": {"notes": ["VASP then ran HSE06 on three of the defect's structures and on the perfect cell, with the atoms held. Those are the states that were stable in r²SCAN or might become so, and the hybrid hasn't tested any other charge. The valence-band top is the perfect cell's highest level, moved by r²SCAN's step from its k-point to the true top, and the gap of 5.4 eV is HSE06's by our DFT code.", "As the Fermi level rises through the gap, the defect's charge goes from +1 to 0, then −1. (+1/0) lies 0.30 eV above the valence-band top and 5.09 eV below the conduction-band bottom. (0/−1) lies 0.88 eV above the valence-band top and 4.51 eV below the conduction-band bottom.", "Counting from the valence-band top, the study from r²SCAN's energies, in the same gap, has (0/−1) at 1.21 eV. That study's energy at a charge of 0 isn't plain r²SCAN's, whose self-interaction tends to spread a carrier. The trapped hole's energy is taken from its orbital, as calculated in the same structure without that carrier.", "At a charge of −1, it has 3 O at 2.00 to 2.10 Å, where Ca had 6 O at 2.35 to 2.49 Å (of which 3 O are now 3.12 to 3.21 Å away), and lies 0.7 Å off the site. At a charge of 0, with one unpaired electron and 75% of the atoms' spin on one O, it has 3 O at 2.00 to 2.14 Å, where Ca had 6 O at 2.35 to 2.49 Å (of which 3 O are now 3.04 to 3.24 Å away), and lies 0.7 Å off the site. At a charge of +1, it has 4 O at 2.15 to 2.30 Å, where Ca had 6 O at 2.35 to 2.49 Å (of which 2 O are now 2.99 to 3.73 Å away), and lies 0.7 Å off the site, and two O have formed a bond of 1.57 Å.", "With self-interaction taken out, the study in r²SCAN traps a hole 1.21 eV from the valence-band top, at a charge of 0. Methods can differ by half an eV or more on such a carrier, even on one structure.", "No starting structure put a second hole into the first one's distortion, so a state with two may lie lower than any here, which would deepen its level or add one.", "In the study in r²SCAN, the last hole at a charge of +1 is bound hardly more deeply, if at all, than one that traps itself in the perfect crystal, which gains 0.78 eV with its self-interaction avoided. So it may belong or pass to the host, and that charge may not be stable. HSE06 often makes so wide a gap too narrow, by a few tenths of an eV or, in the widest, by over 2 eV, so levels may lie further from one edge or both than is given, and one just inside the true gap may be missed.", "The remaining notes are on the crystal's structure and ground state.", "Learned potentials relaxed some other structures of this formula and put them higher, and DFT didn't calculate them, so one may still be lower."]}, "run_times": {"this_property": ["Our DFT code, r²SCAN single point (13 atoms, 60 k-points): 6 s on 4 vCPUs (Intel Xeon Platinum 8488C).", "Our DFT code, HSE06 single point with band energies (13 atoms, 30 k-points, bands at 6 k-points): 40 s on 16 vCPUs (AMD EPYC).", "Our DFT code, r²SCAN single point with band energies (13 atoms, 135 k-points, bands at 4 k-points): 13 s on 4 vCPUs (Intel Xeon 6975P-C).", "Our DFT code, r²SCAN DFPT Γ-point phonons, permittivity and Born charges with their ground state (13 atoms, 60 k-points, further k-points of its own for the field's response): 16 s on 16 vCPUs (AMD EPYC).", "pydefect, finite-size charge corrections, 18 runs: 2 to 4 s each on 4 vCPUs (AMD EPYC), summing to 47 s.", "Its runs, timed or not, include those on the perfect crystal, and the semilocal search for the defect's structures."]}}